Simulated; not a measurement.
{"step": "PH3* → PH2* + H*", "face": "Mo₅Si₃(110)", "about": "Part of a network of reactions for the thermal atomic layer deposition of Mo5Si3 on itself. The slab was cut from the crystal at rev-vdW-DF2's lattice (a = 9.661, c = 4.905 Å), and is 6.8 Å thick, with its lowest 39% of atoms held and Si outermost. In rev-vdW-DF2 it had the lowest surface energy of 18 endings of 3 low-index faces that aren't polar, each in its smallest cell, at chemical potentials midway between those of the film's equilibria with its two neighbouring solids. In rev-vdW-DF2's tests of this slab with Cl, CO and an adatom, a finer k-mesh than the energies' moved an energy of adsorption by up to 0.01 eV (0.7%), a wider cell (where the site was the same) by 0.010 eV (0.5%), and more held layers by 0.11 eV (5.8%), where the percentages are of those energies' mean size.", "method": "Plane-wave PAW DFT in our DFT code. rev-vdW-DF2 made the structures and vibrations, from starts that learned potentials proposed, and r²SCAN+rVV10, optB88-vdW and RPBE are single points on those structures. optB88-vdW is close kin to rev-vdW-DF2, so their agreement shows little, and RPBE has no dispersion, so it binds large fragments too weakly. A star marks what is adsorbed. Each fragment is alone in its cell on a clean face, where a film that grows is crowded and rough. Energies are electronic, with no zero-point energy unless they say so. The slab is Mo30Si24, with its lowest 21 atoms held, in a cell of 1.01 nm² by 22.5 Å, with a dipole correction. Its k-mesh is 2×2 shifted for structures and 3×3 for energies, which are extrapolated from a Gaussian smearing of 0.2 eV. Each energy had a search for lower electronic states. rev-vdW-DF2's also tested for a magnet, and the other methods have spin only where it found one. Wavenumbers are with the slab held still, so by the reduced mass the stretch of a bond to one of its atoms is too low, by up to about half where that atom is much the lighter. Reactants and products are each at their lowest found, and apart, from runs that aren't among those timed here. Free molecules and solids were relaxed in rev-vdW-DF2 too, in cells and meshes of their own, and each method has one cutoff for them and the slab. Atoms count as bonded within 1.22 times the sum of their covalent radii plus 0.1 Å, and hollows of different stacking aren't told apart.", "search": "The learned potential PET-MAD began 18 scans and 40 guesses with the bonds half made, and refined the lowest, which it also tried at 24 other places. Another learned potential climbed from 32 copies of the lowest tops. DFT tried 1 of the lowest paths, and a lower one may exist. Moves between sites and conformers are taken to be faster than the step. One calculator jumped between all these structures, which is the likely cause of any warning on its trajectory's energy.", "known_errors": ["Against 15 barriers of small molecules on Ru, Rh, Ir and NiAl, derived from measurements (three are those of functionals that match molecular beams, one of them RPBE), the mean absolute error was 0.41 eV (46% of the mean size) in rev-vdW-DF2, 0.50 (55%) in r²SCAN+rVV10, 0.35 (39%) in optB88-vdW and 0.16 (18%) in RPBE. On average rev-vdW-DF2 put the 7 from the gas 0.56 eV (77%) too low, the 5 splittings on the surface 0.29 eV (31%) too low and the 3 recombinations 0.28 eV (22%) too high. In rev-vdW-DF2, 29 differences between them of over 0.2 eV (0.87 on average) were 58% off, and 86% had the right sign. So rev-vdW-DF2 missed our pass mark (0.2 eV and 25%, with differences under 50% off and 85% right in sign). RPBE met it. Trends between faces are barely tested. No measured case had a halogen, a precursor or a large ligand, or was on Mo or a silicide.", "A random 162 steps were searched again on PET-MAD alone, about three times as hard and from another seed. In rev-vdW-DF2 its top was over 0.1 eV lower (about 14% of a typical barrier) in 24, and that much higher in 11. Only 10 of the lower ones were converged saddles that lead to the products, and those were at most 0.5 eV lower.", "As a test of the program alone, VASP made r²SCAN+rVV10 single points on the same structures for 1099 steps of smaller fragments without spin. Its barriers differed from our DFT code's by a mean 0.004 eV (0.6% of their mean size), and by at most 0.03."], "outcome": "The top is a saddle that was converged on DFT's forces, with a negative curvature along its mode. DFT relaxations from its two sides gave the structures before and after it. Those could stop at 0.05 eV/Å, so either may be a shelf and no true minimum.", "top_above_the_reactants_eV": {"rev-vdW-DF2": 0.03, "r²SCAN+rVV10": 0.04, "optB88-vdW": 0.05, "RPBE": 0.03, "range": "0.02 eV, of values near zero (0.02 eV without RPBE)"}, "top_above_the_free_molecule_eV": {"rev-vdW-DF2": -1.37, "r²SCAN+rVV10": -1.52, "optB88-vdW": -1.27, "RPBE": -0.76, "range": "0.76 eV, 62% of their mean size (0.25 eV without RPBE)", "signs": "agree"}, "reaction_energy_eV": {"rev-vdW-DF2": -0.96, "r²SCAN+rVV10": -0.99, "optB88-vdW": -1.0, "RPBE": -0.96, "range": "0.04 eV, 4% of their mean size (0.04 eV without RPBE)", "signs": "agree"}, "rates": {"about": "By transition-state theory, at kT/h over the highest in free energy of the top and the two sides, with no tunnelling, diffusion or count of equivalent paths. Where two fragments meet, a constant is per site, and is to be multiplied by both coverages. The adsorbate's atoms vibrate harmonically on a rigid slab, with imaginary modes and those under 50 cm⁻¹ raised to that, which understates the entropy of what is loosely bound.", "°C": [200, 300, 400], "forward": {"rev-vdW-DF2_zero_point_change_to_the_top_eV": -0.05, "rev-vdW-DF2_prefactor_over_the_top_at_300_°C_per_s": "4.8e+12", "log10_rate_constant_per_s": {"rev-vdW-DF2": [12.8, 12.8, 12.8], "r²SCAN+rVV10": [12.7, 12.8, 12.8], "optB88-vdW": [12.7, 12.7, 12.8], "RPBE": [12.8, 12.9, 12.9], "range": [0.1, 0.2, 0.1], "range_without_RPBE": [0.1, 0.1, 0.0]}}, "backward": {"rev-vdW-DF2_zero_point_change_to_the_top_eV": -0.03, "rev-vdW-DF2_prefactor_over_the_top_at_300_°C_per_s": "7.5e+12", "log10_rate_constant_per_s": {"rev-vdW-DF2": [2.5, 4.4, 5.7], "r²SCAN+rVV10": [2.1, 4.0, 5.4], "optB88-vdW": [2.0, 3.9, 5.3], "RPBE": [2.6, 4.4, 5.7], "range": [0.6, 0.5, 0.4], "range_without_RPBE": [0.5, 0.5, 0.4]}}, "from_the_gas": {"about": "Of an ideal gas that is trapped at every collision, and then either leaves or takes this step, on 15 sites a nm².", "collisions_per_site_and_s_at_10_Pa": [14000.0, 13000.0, 12000.0], "log10_chance_per_collision": {"rev-vdW-DF2": [0.0, 0.0, 0.0], "r²SCAN+rVV10": [0.0, 0.0, 0.0], "optB88-vdW": [0.0, 0.0, 0.0], "RPBE": [0.0, 0.0, 0.0], "range": [0.0, 0.0, 0.0], "range_without_RPBE": [0.0, 0.0, 0.0]}}}, "in_rev-vdW-DF2": {"apart": {"PH3*": "P to 2 Mo; H to 1 Mo", "H*": "H to 2 Mo", "PH2*": "P to 2 Mo"}, "along_the_path": {"before": {"eV_against_the_top_on_the_structures_mesh": -0.02, "parting_P1–H4_Å": 1.58, "bonded": "P to 2 Mo; H to 1 Mo"}, "top": {"eV_against_the_top_on_the_structures_mesh": 0.0, "parting_P1–H4_Å": 1.75, "bonded": "P to 2 Mo; H to 1 Mo"}, "after": {"eV_against_the_top_on_the_structures_mesh": -0.23, "parting_P1–H4_Å": 2.47, "bonded": "P to 2 Mo; H to 1 Mo and 1 Si"}}, "at_the_top": {"bonds_to_the_slab_Å": {"P1–Mo(s)": [2.38, 2.49], "H4–Mo(s)": [1.8]}, "own_bonds_Å": {"P1–H2": 1.43, "P1–H3": 1.43, "P1–H4": 1.75}, "bader_charge_e": -0.25, "bader_charges_e": {"P1": 0.84, "H2": -0.45, "H3": -0.45, "H4": -0.2}, "work_function_eV": {"clean": 4.92, "with_it": 4.44}, "d_band_centre_of_the_bonded_atoms_when_clean_eV": -0.32, "largest_move_of_a_slab_atom_Å": 0.2, "wavenumbers_cm-1": "409i 98 277 337 534 545 647 796 1091 1583 2288 2292", "structure_Å": "P1 0.00 0.00 1.15; H2 -0.80 0.76 2.06; H3 0.65 -0.86 2.09; H4 -1.50 -0.86 0.89; Mo(s) 0.91 0.89 -0.86; Mo(s) -1.01 -1.12 -0.83"}}, "notes": ["No barrier was sought between the gas and its adsorbed state."], "run_times": ["a search for a fragment's poses with the learned potential PET-MAD (58 atoms): 209 s on 16 vCPUs (Intel Xeon).", "a search for a step's saddles with the learned potential PET-MAD (58 atoms): 755 s on 16 vCPUs (AMD EPYC).", "rev-vdW-DF2 search for a saddle and its ends in our DFT code, with the learned potential PET-MAD choosing the steps (58 atoms): 190 s on 16 vCPUs (AMD EPYC).", "rev-vdW-DF2 relaxation of a slab in our DFT code (54 atoms): 20 s on 16 vCPUs (AMD EPYC).", "rev-vdW-DF2 single point on a slab in our DFT code, with a search for lower electronic states, 3 runs (54 to 58 atoms): 14 to 139 s each on 16 vCPUs (AMD EPYC, Intel Xeon).", "r²SCAN+rVV10 single point on a slab in our DFT code, with a search for lower electronic states, 2 runs (54 to 58 atoms): 105 to 235 s each on 16 vCPUs (Intel Xeon).", "optB88-vdW single point on a slab in our DFT code, with a search for lower electronic states, 2 runs (54 to 58 atoms): 19 to 77 s each on 16 vCPUs (AMD EPYC, Intel Xeon).", "RPBE single point on a slab in our DFT code, with a search for lower electronic states, 2 runs (54 to 58 atoms): 16 to 39 s each on 16 vCPUs (AMD EPYC).", "searches for saddles and their ends with a learned potential, and not DFT (58 atoms): 14 s on one shared H100.", "rev-vdW-DF2 force constants of an adsorbate by finite differences in our DFT code (58 atoms): 342 s on 16 vCPUs (Intel Xeon)."]}